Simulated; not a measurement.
{"formula": "BaErAgSe3", "space_group": "Cmcm", "property": "dielectric response", "method": {"name": "r²SCAN perturbation theory for the field, and r²SCAN+rVV10 finite displacements for the vibrations, at 0 K", "program": "our DFT code", "known_error": "In our tests against measurements, in r²SCAN, electronic permittivities over 5, in transition metals' compounds, were typically 16% too high (12 crystals), and static ones under 20 in those compounds were 13% off (10, mostly measured at room temperature), but no tested crystal had 4f in the core without being an oxide."}, "notes": ["The indices and the reflectance, at normal incidence, hold well below the gap and above the vibrations, and the polarisability is by Clausius and Mossotti's relation. A single permittivity is a mean over directions, and the single index and the reflectance follow from the mean electronic permittivity. The principal indices are listed lowest first, and the birefringence is their spread.", "Tensors have x along a and y in the plane of a and b, and a Born tensor is that of the atom at its site's listed position, with a row for each direction of the field. An element's sites are numbered in the structure's order.", "The listed frequencies are harmonic, at Γ and transverse, with each degenerate set given once. Stability away from Γ wasn't calculated.", "The remaining notes are on the crystal's structure and ground state.", "Er is calculated as trivalent, with its 4f electrons held in the core, so their moment and levels are left out. Its PAW file is pslibrary's, regenerated with an added f projector that was set by agreement with VASP.", "r²SCAN+rVV10 puts Cu's and Ag's filled d levels too high, so such a compound's gap is typically 0.6 to 1.1 eV too narrow, and can close."], "values": {"static_permittivity": 15.5, "electronic_permittivity": 6.61, "ionic_permittivity": 8.86, "refractive_index": 2.57, "principal_refractive_indices": [2.482, 2.609, 2.62], "birefringence": 0.138, "reflectance_below_the_gap": 0.194, "electronic_polarisability_Å3_per_formula_unit": 24.5, "static_permittivity_tensor": [[17.0, 0, 0], [0, 12.8, 0], [0, 0, 16.6]], "electronic_permittivity_tensor": [[6.87, 0, 0], [0, 6.16, 0], [0, 0, 6.81]], "born_charges_e": [{"site": "Ag", "mean": 0.56, "tensor": [[0.59, 0, 0], [0, 0.5, 0], [0, 0, 0.61]]}, {"site": "Ba", "mean": 2.94, "tensor": [[2.58, 0, 0], [0, 3.54, 0], [0, 0, 2.68]]}, {"site": "Er", "mean": 3.77, "tensor": [[4.5, 0, 0], [0, 2.54, -0.03], [0, -0.03, 4.27]]}, {"site": "Se1", "mean": -2.4, "tensor": [[-2.1, 0, 0], [0, -2.05, 0], [0, 0, -3.05]]}, {"site": "Se2", "mean": -2.43, "tensor": [[-2.79, 0, 0], [0, -2.26, 0.19], [0, 0.28, -2.25]]}], "infrared_active_frequencies_cm-1": [46, 56, 73, 79, 79, 84, 102, 110, 111, 126, 142, 150, 167, 178, 184, 185], "permittivity_that_each_adds": [0.11, 0.0, 0.04, 0.0, 0.05, 0.97, 1.54, 0.01, 3.18, 1.8, 0.3, 0.46, 0.12, 0.15, 0.03, 0.09], "other_optical_frequencies_cm-1": [47, 50, 55, 70, 74, 77, 93, 106, 116, 120, 131, 148, 163, 168, 177, 183, 185], "highest_polar_longitudinal_frequency_cm-1": 199}, "structure": {"cell": {"a": 4.225, "b": 14.076, "c": 10.598}, "sites": [["Ag", "4c", 0, 0.4678, 0.25], ["Ba", "4c", 0, 0.7507, 0.25], ["Er", "4a", 0, 0, 0], ["Se", "4c", 0, 0.0782, 0.25], ["Se", "8f", 0, 0.3641, 0.0473]], "relaxed_in": "r²SCAN+rVV10", "starting_structure": "a calculated one from the Open Quantum Materials Database"}, "ground_state": {"method": "r²SCAN+rVV10", "program": "our DFT code", "energy_above_hull_meV_per_atom": 0, "magnetic_order_without_4f_moments": "none"}, "notes_on_the_results": {"notes": ["Of the 8.86 that the ions add to the mean permittivity, 3.18 comes from the vibration at 111 cm⁻¹ (kinetic energy 57% Se, 27% Er and 15% Ba), 1.80 from that at 126 cm⁻¹ (49% Er and 48% Se) and 1.54 from that at 102 cm⁻¹ (69% Ba and 20% Se). The lowest vibration that adds 0.1 or more is at 46 cm⁻¹ (36% Er, 30% Ba and 29% Se), and adds 0.11. The polar vibrations' mean frequency, weighted by what each adds and taken over inverse squares, is 107 cm⁻¹.", "The lowest optical vibration's kinetic energy is 36% Er, 30% Ba and 29% Se, and the highest one's 73% Se and 26% Ag.", "The structure's symmetry forbids piezoelectricity."]}, "run_times": {"this_property": ["Our DFT code, r²SCAN+rVV10 finite-difference Γ-point phonons with their ground state (12 atoms, 81 k-points): 6.3 min on 16 vCPUs (AMD EPYC).", "Our DFT code, r²SCAN DFPT permittivity and Born charges with their ground state (12 atoms, 81 k-points, 768-point k-mesh for the field's response in a reduced basis): 7.1 min on 16 vCPUs (AMD EPYC).", "Together these used 3.6 vCPU-hours."]}}